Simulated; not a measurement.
{"formula": "Al2SbAs", "space_group": "P-4m2", "property": "a dopant's or impurity's charge states, levels and formation energy", "of": {"defect": "Br on Sb's site"}, "series": ["Guests on Sb's site in Al2SbAs (P-4m2)", "Br on Sb's site in different crystals"], "results": {"r²SCAN+rVV10": {"method": {"name": "r²SCAN+rVV10 supercell at one k-point, searched from several starting structures in PBEsol, corrected for its size, and set against HSE06's band edges, with the energies of the states that are stable or nearly so from a larger supercell of 96 atoms at four k-points", "program": "VASP 6.6.1 for the supercells and the alignment of the band edges, and our DFT code for the host's permittivities, gap in HSE06 and competing phases, with our own scripts for the search, the relaxations and the size correction", "known_error": "As it's run here, against 16 measured levels of s and p elements on a site (12 in Si or Ge), this method was 0.09 eV off on average, or 7% of the gap (34% at worst), where guessing mid-gap is 31% off. That passed our mark. It gave no value for 2 more. The tests of the method as it's run here weren't blind: the calculation, and our rules for which values count, were refined after results on those cases had been seen, though nothing was fitted to them. Formation energies were checked only for 8 interstitial 3d metals in Si, and were 0.43 eV (16%) from measured ones on average, and mostly too low.", "formation_energies": "They are VASP's, all lowered by 0.03 eV, which is our DFT code's difference from it on single points at a charge of +2, each with its own elements. That is because VASP's PAW files here are lighter."}, "values": {"host_band_gap_in_HSE06_eV": 1.33, "stable_charges": [2, 0], "further_charges_may_be_stable": true, "transition_levels": [{"charges": "+2/0", "above_valence_band_eV": 0.81, "below_conduction_band_eV": 0.52}], "formation_energy_with_fermi_level_at_valence_band_top_eV": {"+2": 0.42, "+1": 1.47, "0": 2.05}, "formation_energy_with_fermi_level_in_mid_gap_eV": 1.76, "growth_for_these_energies": {"favours_the_defect": "most", "chemical_potentials_from_elements_at_0_K_eV": {"Br": -1.66, "Sb": -0.48}, "in_equilibrium_with": ["the phases into which the crystal would decompose, in its place", "elemental Al", "solid AlSb from the Materials Project", "solid AlBr₃ (structure by analogy)"]}, "capture_of_a_carrier": {"check_of_the_relaxation_energy": {"method": "r²SCAN+rVV10 in VASP, on its own structures, corrected for each cell's size", "in_the_first_supercell_at_one_k_point_eV": 0.95, "in_96_atoms_with_four_k_points_eV": 0.79, "note": "If the defect's level is nearly degenerate, those four can hide a real Jahn–Teller distortion, and that cell's value may itself be too low."}, "charge_before": 1, "captures": "electron", "zero_phonon_line_eV": 0.75, "relaxation_energy_eV": 0.95, "mean_phonon_energy_meV": 15, "huang_rhys_factor": 65.1, "classical_barrier_to_nonradiative_capture_eV": 0.01, "emission_peak_if_radiative_eV": null, "emission_width_at_300_K_eV": null}}, "bader_charges": {"method": "Bader's partition of r²SCAN+rVV10's density in our DFT code, on VASP's structures and spins, in units of e. They are usually much smaller than formal charges.", "by_the_cell's_charge": {"+2": {"guest": -0.88, "atom_that_it_replaces": -1.91, "nearest_neighbours": [{"element": "Al", "count": 4, "mean_charge": 1.98, "in_the_perfect_crystal": 1.99}]}, "0": {"guest": -0.92, "atom_that_it_replaces": -1.91, "nearest_neighbours": [{"element": "Al", "count": 2, "mean_charge": 2.05, "in_the_perfect_crystal": 1.99}]}}}, "second_code": {"method": "Our DFT code repeated the stable states in r²SCAN+rVV10 as single points on VASP's structures and spins, with its own PAW files and its own energies of the elements. It then searched each for a lower electronic state, with the spin free and the atoms held. The structures, the band edges, any change in a larger supercell and any hydrogen-like estimate are taken from the first calculation, so those aren't checked.", "levels_above_valence_band": {"(+2/0)": {"VASP_eV": 0.81, "dft_eV": 0.85, "difference_as_percent_of_the_gap": 2.6}}, "formation_energy_from_the_elements_in_mid_gap": {"VASP_eV": 0.6, "dft_eV": 0.57, "difference_as_percent": -4.3}, "search_by_charge": {"+2": "It found no state more than 0.05 eV lower.", "0": "It found no state more than 0.05 eV lower."}}, "g0w0": {"method": "Our DFT code ran G₀W₀ from r²SCAN, without spin–orbit coupling, on the host's own cell, with a k-mesh of 4×4×3, and on the defect's closed shells, with the supercell's 48 sites and one k-point. A closed shell's quasiparticle gives the level with the atoms held, and our own code corrects that for the cell's size, taking its charge as a point. VASP's energy of the relaxation that follows is added where an electron leaves, and subtracted where one arrives. A level that takes several electrons at once is the mean of its steps. These levels weren't converged in the cell's size or checked against measurements, and a d or f level can depend strongly on the functional from which G₀W₀ starts.", "host's_gap_eV": 1.6, "levels": {"(+2/0)": {"r²SCAN+rVV10's_level_as_percent_of_HSE06's_gap": 61, "G₀W₀'s_level_above_its_valence_band_eV": 0.86, "as_percent_of_its_gap": 53, "steps": [{"from_charge": 2, "to_charge": 1, "G₀W₀'s_level_with_the_atoms_held_eV": 1.34, "r²SCAN+rVV10's_relaxation_energy_eV": 0.18, "change_in_a_larger_supercell_eV": 0.01}, {"from_charge": 0, "to_charge": 1, "G₀W₀'s_level_with_the_atoms_held_eV": -0.17, "r²SCAN+rVV10's_relaxation_energy_eV": 0.58, "change_in_a_larger_supercell_eV": 0.13}]}}}}, "HSE06": {"method": {"name": "HSE06 supercell at one k-point, with the atoms relaxed from where r²SCAN+rVV10 left them after a search in PBEsol, and corrected for its size, with r²SCAN+rVV10's changes of energy in a larger supercell of 96 atoms at four k-points", "program": "Our DFT code, after the semilocal runs in VASP 6.6.1, with our own scripts for the search, the relaxations and the size correction", "known_error": "As it's run here, against 18 measured levels of s and p elements on a site (13 in Si or Ge), this method was 0.08 eV off on average, or 9% of the gap (36% at worst), and mostly too high, where guessing mid-gap is 32% off. That passed our mark. The tests of the method as it's run here weren't blind: the calculation, and our rules for which values count, were refined after results on those cases had been seen, though nothing was fitted to them."}, "values": {"host_band_gap_eV": 1.34, "stable_charges": [2, 0], "further_charges_may_be_stable": true, "transition_levels": [{"charges": "+2/0", "above_valence_band_eV": 0.82, "below_conduction_band_eV": 0.52}]}}, "DD-RSH-CAM": {"method": {"name": "DD-RSH-CAM supercell at one k-point, with the atoms relaxed from where r²SCAN+rVV10 left them after a search in PBEsol, and corrected for its size, with r²SCAN+rVV10's changes of energy in a larger supercell of 96 atoms at four k-points", "program": "Our DFT code, after the semilocal runs in VASP 6.6.1, with our own scripts for the search, the relaxations and the size correction", "known_error": "As it's run here, against 16 measured levels of s and p elements on a site (13 in Si or Ge), this method was 0.10 eV off on average, or 10% of the gap (42% at worst), and mostly too high, where guessing mid-gap is 31% off. That passed our mark. It gave no value for 2 more. The tests of the method as it's run here weren't blind: the calculation, and our rules for which values count, were refined after results on those cases had been seen, though nothing was fitted to them."}, "values": {"host_band_gap_eV": 1.42, "stable_charges": [2, 0], "further_charges_may_be_stable": true, "transition_levels": [{"charges": "+2/0", "above_valence_band_eV": 0.83, "below_conduction_band_eV": 0.59}]}}}, "agreement": "The functionals r²SCAN+rVV10, HSE06 and DD-RSH-CAM agree that this defect can turn positive (a donor level), and that it is stable at a charge of +2 and 0. A level counts here however deep it is, and needn't dope the crystal. Further charges may be stable in each. The one level that can be compared is (+2/0): r²SCAN+rVV10, HSE06 and DD-RSH-CAM put it 61%, 61% and 58% of the way up their gaps, and differ by 3% of the gap. These results aren't independent: the hybrids start from r²SCAN+rVV10's structures and spins, or from each other's, and try no other charge, and r²SCAN+rVV10 takes HSE06's band edges.", "formation_energy_from_the_elements_in_mid_gap": {"about": "The guest comes from its element at 0 K, and any atom that it replaces returns to its own, so no compound limits their chemical potentials. The Fermi level is in the middle of HSE06's gap, and each method has its own lowest charge there. The elements have r²SCAN's structures and magnetic orders in each method, but for weak moments and moves worth under 0.05 eV, and any change that r²SCAN found in a larger supercell is added in each. Unless it's noted otherwise, the r²SCAN and rev-vdW-DF2 values are VASP's, shifted by our DFT code's difference from it on single points in r²SCAN. The HSE06 value comes from the same code and supercells as its levels, with no dispersion forces. The rev-vdW-DF2 value comes from single points in VASP on r²SCAN's structures and spins, at each charge within 0.5 eV of the lowest in r²SCAN. HSE06's and rev-vdW-DF2's formation energies haven't been checked against measurements.", "r²SCAN+rVV10": {"program": "VASP, shifted towards our DFT code", "charge": 2, "energy_eV": 0.57}, "HSE06": {"program": "our DFT code", "charge": 2, "energy_eV": 0.69, "by_charge_with_fermi_level_at_valence_band_top_eV": {"+2": -0.66, "0": 0.98}}, "rev-vdW-DF2": {"program": "VASP, shifted towards our DFT code", "charge": 2, "energy_eV": 0.41}, "agreement": {"on_the_sign": "they agree", "spread_eV": 0.28, "spread_as_percent_of_the_mean_size": 50}}, "explaining_quantities": {"about": "These are for the first supercell, and the charges that came out stable, except those whose energy is only an estimate. Each functional relaxes from the last one's structure, and stops once it's predicted to gain under 8 meV more (16 in r²SCAN, after its first step), so distances may be a few hundredths of an Å off its own minimum, or still the last one's. One k-point can split bonds that should be equal, by as much as 6% for a soft centre in a narrow gap, and so a splitting of that size doesn't show a real distortion. A guest's move off its site may be false too. Orbitals are Kohn–Sham ones at the supercell's one k-point, which misses the band edges, and count from that functional's own valence-band top with no correction for the cell's charge, so they aren't transition levels. The nearest atoms needn't all be bonded.", "host_band_edges_on_r²SCAN+rVV10's_structure_with_the_mean_potentials_aligned": {"r²SCAN+rVV10": {"valence_band_top_eV": 0.0, "conduction_band_bottom_eV": 1.02}, "HSE06": {"valence_band_top_eV": -0.25, "conduction_band_bottom_eV": 1.08}}, "host_static_permittivity_in_r²SCAN_principal_values": [11.1, 11.1, 11.2], "r²SCAN+rVV10": {"moments_and_shares": "within VASP's atomic spheres", "nearest_atoms_of_the_replaced_atom_Å": {"Al": [2.63, 2.63, 2.63, 2.63]}, "by_charge": {"+2": {"no_atom_moved_in_this_functional": true, "nearest_atoms_Å": {"Al": [2.74, 2.75, 2.84, 2.85]}, "guest_off_its_site_Å": 0.05, "largest_move_of_a_host_atom_Å": 0.18, "the_cell's_moment_μB": 0, "highest_filled_orbital": {"eV": -0.4, "percent_on_the_guest": 0}, "lowest_empty_orbital": {"eV": 1.32, "percent_on_the_guest": 6}}, "0": {"nearest_atoms_Å": {"Al": [2.46, 2.46, 3.14, 3.19]}, "guest_off_its_site_Å": 0.96, "largest_move_of_a_host_atom_Å": 0.75, "the_cell's_moment_μB": 0, "highest_filled_orbital": {"eV": -0.22, "percent_on_the_guest": 9}, "lowest_empty_orbital": {"eV": 1.44, "percent_on_the_guest": 4}}}}, "HSE06": {"moments_and_shares": "Hirshfeld's and Voronoi's, in our DFT code", "nearest_atoms_of_the_replaced_atom_Å": {"Al": [2.62, 2.62, 2.63, 2.63]}, "by_charge": {"+2": {"nearest_atoms_Å": {"Al": [2.75, 2.76, 2.85, 2.85]}, "guest_off_its_site_Å": 0.05, "largest_move_of_a_host_atom_Å": 0.2, "the_cell's_moment_μB": 0, "highest_filled_orbital": {"eV": -0.44, "percent_on_the_guest": 0}, "lowest_empty_orbital": {"eV": 1.67, "percent_on_the_guest": 4}}, "0": {"nearest_atoms_Å": {"Al": [2.46, 2.46, 3.15, 3.19]}, "guest_off_its_site_Å": 0.96, "largest_move_of_a_host_atom_Å": 0.76, "the_cell's_moment_μB": 0, "highest_filled_orbital": {"eV": -0.27, "percent_on_the_guest": 5}, "lowest_empty_orbital": {"eV": 1.77, "percent_on_the_guest": 2}}}}, "DD-RSH-CAM": {"moments_and_shares": "Hirshfeld's and Voronoi's, in our DFT code", "nearest_atoms_of_the_replaced_atom_Å": {"Al": [2.62, 2.62, 2.63, 2.63]}, "by_charge": {"+2": {"no_atom_moved_in_this_functional": true, "nearest_atoms_Å": {"Al": [2.74, 2.74, 2.84, 2.84]}, "guest_off_its_site_Å": 0.05, "largest_move_of_a_host_atom_Å": 0.18, "the_cell's_moment_μB": 0, "highest_filled_orbital": {"eV": -0.45, "percent_on_the_guest": 0}, "lowest_empty_orbital": {"eV": 1.75, "percent_on_the_guest": 4}}, "0": {"nearest_atoms_Å": {"Al": [2.45, 2.45, 3.15, 3.19]}, "guest_off_its_site_Å": 0.96, "largest_move_of_a_host_atom_Å": 0.76, "the_cell's_moment_μB": 0, "highest_filled_orbital": {"eV": -0.28, "percent_on_the_guest": 5}, "lowest_empty_orbital": {"eV": 1.84, "percent_on_the_guest": 2}}}}}, "structure": {"host": {"relaxed_in": "r²SCAN+rVV10", "relaxed_by": "our DFT code", "cell": {"a": 4.179, "c": 5.918}, "sites": [["Al", "2g", 0, 0.5, 0.2691], ["Sb", "1a", 0, 0, 0], ["As", "1c", 0.5, 0.5, 0.5]], "starting_structure": "an ordered model of a disordered alloy, made by putting other elements into a structure from the Materials Project or the Crystallography Open Database and relaxing it with the learned potential PET-OMat"}, "defect_in_r²SCAN+rVV10": {"supercell_vectors_Å": [[-4.179, -8.358, -5.918], [4.179, -8.358, 5.918], [-8.358, 4.179, 5.918]], "the_16_nearest_atoms_from_the_guest_by_charge_Å": {"+2": [["Al", 2.19, 0.0, -1.65], ["Al", -2.2, 0.0, -1.65], ["Al", -0.01, 2.23, 1.76], ["Al", 0.0, -2.24, 1.75], ["As", -2.05, 2.1, -2.91], ["As", 2.05, -2.1, -2.92], ["Sb", -4.14, 0.0, 0.1], ["As", 2.06, 2.1, -2.92], ["Sb", 4.14, -0.01, 0.08], ["As", -2.06, -2.11, -2.92], ["Sb", 0.02, 4.16, 0.01], ["Sb", -0.01, -4.18, 0.01], ["As", 2.1, 2.06, 3.01], ["As", -2.1, -2.07, 3.01], ["As", 2.11, -2.07, 3.01], ["As", -2.11, 2.06, 3.02]], "0": [["Al", 0.01, 2.24, 1.01], ["Al", 0.01, -2.25, 0.99], ["Al", -1.38, -0.07, -2.82], ["Al", 1.42, -0.08, -2.85], ["As", -2.17, 2.1, 2.11], ["As", -2.16, -2.15, 2.11], ["As", 2.17, 2.12, 2.15], ["As", 2.17, -2.15, 2.15], ["Sb", 3.71, -0.02, -1.08], ["Sb", -3.74, -0.06, -1.11], ["Al", -2.11, -0.02, 3.41], ["Al", 2.12, -0.02, 3.45], ["Sb", 0.11, 4.01, -0.93], ["Sb", -0.01, -4.07, -0.92], ["Al", -4.12, 1.98, 0.55], ["Al", 4.11, 2.03, 0.55]]}}}, "notes": {"on all the methods": ["Charges from +2 to 0 were calculated, in a supercell of 48 atoms whose images lie 11.1 Å apart. There, at one mean-value k-point, away from Γ, VASP relaxed 33 defect structures with PBEsol, and then, with r²SCAN+rVV10, the best at each charge that the defect held. A relaxation stops, often at its first step in the second functional, once it is predicted to gain under 4 meV more in the first or 8 meV in the second (16 after its first step), and that gain is counted. One that runs out of steps may have up to 50 meV left. The size correction (after Kumagai and Oba) uses a static permittivity of 11.1 to 11.2 by axis. Of the structures in PBEsol, 20 began from random distortions, at charges of +2, +1 and 0. Where PBEsol left other forms near the best there, the lowest few were relaxed in r²SCAN+rVV10 too. Last, two in PBEsol began from the best structure of a nearby charge. That stage found no clearly lower state that is counted.", "No run was made at a negative charge, since the search stops where PBEsol shows no level of the defect's own for more electrons, so such a state isn't ruled out.", "Only the nearest neighbours are listed, so longer bonds may be left out.", "Every value leaves out spin–orbit coupling, which in r²SCAN+rVV10 narrows the host's gap by 0.17 eV (17%).", "The host was relaxed with its symmetry kept. On a coarser k-mesh that both codes took, VASP's gap with the supercell's PAW files differs from our DFT code's in HSE06 by +0.025 eV (+1.9%), and in DD-RSH-CAM by +0.101 eV (+7.2%). The conduction-band bottom is set by our DFT code's gap, so depths below it from VASP's cells would change by as much against VASP's own.", "DD-RSH-CAM's share of exact exchange comes from the electronic permittivity in r²SCAN, and wasn't made self-consistent. Fitted to the screening in the random-phase approximation on r²SCAN's bands, its inverse range is 1.17 Å⁻¹.", "The search can still miss a lower structure. In 91 settled defects of a random sample, twelve further random starting structures at each charge that they held lowered the least energy at some Fermi level by over 0.1 eV in 11, in r²SCAN's first supercell. The median of those falls was 0.4 eV (17% of the gap), and the largest 1.9 eV. Counting unstable charges too, 27 of 424 states fell by over 0.1 eV. This record's values include no such further random structures.", "To scale any error here, 0.1 eV is 7.5% of this crystal's gap in HSE06. The tests and other runs of ours that the methods' notes cite mostly used earlier builds of the programs."], "on r²SCAN+rVV10": ["Aligned by the mean electrostatic potential, HSE06's valence-band top lies 0.25 eV below r²SCAN+rVV10's, and its conduction-band bottom 0.06 eV above r²SCAN+rVV10's, whose gap is 1.02 eV with the supercell's settings. Unless it is said below, a deep level stays put while those edges move, so its depth changes by that edge's shift.", "With r²SCAN+rVV10, VASP also relaxed the states that are stable or nearly so in a larger supercell, of 96 atoms whose images lie 14.5 Å apart, and corrected them likewise. That changed their energies by 0.00 eV at +2, +0.01 eV at +1 and +0.13 eV at 0. In that cell they and the perfect crystal were last relaxed with four k-points in place of one, which by itself changed their energies by up to 0.10 eV. The results include those changes, while the structures and the relaxation that follows a capture are the first cell's. Any other charge takes the change of the nearest one that was repeated. Counting from the valence-band top, the first cell alone gave (+2/0) at 0.75 eV.", "The level (+2/0) takes more than one electron at once (negative U), and there the charge +1 lies 0.23 eV higher.", "At a charge of +2, it has 4 Al at 2.74 to 2.85 Å, where Sb had 4 Al at 2.63 Å. At a charge of 0, it has 2 Al at 2.46 Å, where Sb had 4 Al at 2.63 Å (of which 2 Al are now 3.14 to 3.19 Å away), and lies 1.0 Å off the site, and 2 Al atoms have moved 0.7 to 0.8 Å off their sites.", "These energies put the crystal 37 meV per atom above its competing phases of other formulas, so it is taken as level with them, which narrows the chemical potentials' range or fixes them.", "At a charge of +1 the defect can capture an electron from the conduction-band bottom, which frees 0.75 eV. The atoms then move, by 6.8 amu^½ Å in mass-weighted distance, and give 0.95 eV to phonons, which is more than that, so it gives off no light. Of that relaxation, 0.03 eV is the correction for the cell's size, mostly for the ions' polarisation beyond it. The motion and its forces are only those within the cell. By the forces that set off that motion, the phonons' mean energy is 15 meV, and so the Huang–Rhys factor is 65. The two states' parabolas cross 0.01 eV up, which is the classical barrier to capture without light. Any error in HSE06's gap passes into these energies. This capture is at the level (+1/0), 0.58 eV above the valence-band top and 0.75 eV below the conduction-band bottom. That isn't among the levels above, since the state at a charge of +1 misses being stable by 0.23 eV where it comes nearest. In that state, with one unpaired electron and 53% of the atoms' spin on two Al and one Br, it has 4 Al at 2.56 to 3.00 Å, where Sb had 4 Al at 2.63 Å, and lies 0.5 Å off the site. Stiff modes rule the phonons' mean energy, so the Huang–Rhys factor is a lower bound. In our tests of an earlier version of this method in GaN, emission peaks were 0.15 to 0.9 eV too low, or 4 to 26% of its gap.", "Br₂ is taken as no richer than at 1000 K and 1 bar, and all else is at 0 K.", "The chemical potentials rest on energies at 0 K in r²SCAN+rVV10, by our DFT code, of the elements, the host and any competing phases, each relaxed within its symmetry and searched for lower magnetic states in small cells. Those phases were picked from lists of known and predicted crystals by earlier calculations and learned potentials' estimates, so one may have been missed. Unmeasured cells that seem to be only the host with a little of the guest weren't counted."], "on HSE06": ["Our DFT code then relaxed the perfect cell and three of the defect's structures in HSE06, on the same lattice but without dispersion forces. The perfect cell's atoms moved by up to 0.01 Å, which gained 0.01 eV, and the defect's structures were given the same moves beforehand. The valence-band top and the gap of 1.34 eV are HSE06's by our DFT code for the crystal's own cell, whose atoms were relaxed likewise, but on a k-mesh and with its symmetry kept. That widened the gap by 0.01 eV.", "At each structure's end our DFT code searched for a lower electronic state, with the net spin free. The atoms were held in that search, so it can miss a state that is lower only once they have moved. For the states that count it found none more than 0.03 eV lower.", "With r²SCAN+rVV10, VASP also relaxed the states that are stable or nearly so in a larger supercell, of 96 atoms whose images lie 14.5 Å apart, and corrected them likewise. That changed their energies by 0.00 eV at +2, +0.01 eV at +1 and +0.13 eV at 0. In that cell they and the perfect crystal were last relaxed with four k-points in place of one, which by itself changed their energies by up to 0.10 eV. HSE06 wasn't run in that cell, and its energies at those charges are given the same changes. Any other charge takes the change of the nearest one that was repeated.", "As the Fermi level rises through the gap, the defect's charge goes from +2 to 0. (+2/0) lies 0.82 eV above the valence-band top and 0.52 eV below the conduction-band bottom. It takes more than one electron at once (negative U), and there the charge +1 lies 0.30 eV higher. No negative state was found to be stable in the gap.", "Counting from the valence-band top, the study from r²SCAN+rVV10's energies, in HSE06's gap of 1.33 eV on r²SCAN's structure, has (+2/0) at 0.81 eV.", "At a charge of +2, it has 4 Al at 2.75 to 2.85 Å, where Sb had 4 Al at 2.62 Å. At a charge of 0, it has 2 Al at 2.46 Å, where Sb had 4 Al at 2.62 Å (of which 2 Al are now 3.15 to 3.19 Å away), and lies 1.0 Å off the site, and 2 Al atoms have moved 0.7 to 0.8 Å off their sites.", "The defect's own relaxation in HSE06 gained 0.01 eV at +2, 0.01 eV at +1 and 0.01 eV at 0.", "The following capture's numbers are only for information, and aren't settled, since one of its two states isn't counted as stable. At a charge of +1 the defect can capture an electron from the conduction-band bottom, which frees 0.82 eV. The atoms then move, by 7.0 amu^½ Å in mass-weighted distance, and give 0.96 eV to phonons, which is more than that, so it gives off no light. Of that relaxation, 0.03 eV is the correction for the cell's size, mostly for the ions' polarisation beyond it. The motion and its forces are only those within the cell. By the forces that set off that motion, the phonons' mean energy is 15 meV, and so the Huang–Rhys factor is 65. The two states' parabolas cross 0.01 eV up, which is the classical barrier to capture without light. Any error in HSE06's gap passes into these energies. This capture is at the level (+1/0), 0.52 eV above the valence-band top and 0.82 eV below the conduction-band bottom. That isn't among the levels above, since the state at a charge of +1 misses being stable by 0.30 eV where it comes nearest. In that state, with one unpaired electron and 54% of the atoms' spin on two Al and one Br, it has 4 Al at 2.55 to 3.03 Å, where Sb had 4 Al at 2.62 Å, and lies 0.6 Å off the site."], "on DD-RSH-CAM": ["Our DFT code then relaxed the perfect cell and three of the defect's structures in DD-RSH-CAM, on the same lattice but without dispersion forces. The perfect cell's atoms moved by up to 0.01 Å, which gained 0.00 eV, and the defect's structures were given the same moves beforehand. The valence-band top and the gap of 1.42 eV are DD-RSH-CAM's by our DFT code for the crystal's own cell, whose atoms were relaxed likewise, but on a k-mesh and with its symmetry kept. That widened the gap by 0.01 eV. DD-RSH-CAM's share of exact exchange falls from 100% at short range to 11% at long range, which is the inverse of the crystal's electronic permittivity, and is half way between at 0.4 Å.", "At each structure's end our DFT code searched for a lower electronic state, with the net spin free. The atoms were held in that search, so it can miss a state that is lower only once they have moved. For the states that count it found none more than 0.03 eV lower.", "With r²SCAN+rVV10, VASP also relaxed the states that are stable or nearly so in a larger supercell, of 96 atoms whose images lie 14.5 Å apart, and corrected them likewise. That changed their energies by 0.00 eV at +2, +0.01 eV at +1 and +0.13 eV at 0. In that cell they and the perfect crystal were last relaxed with four k-points in place of one, which by itself changed their energies by up to 0.10 eV. DD-RSH-CAM wasn't run in that cell, and its energies at those charges are given the same changes. Any other charge takes the change of the nearest one that was repeated.", "As the Fermi level rises through the gap, the defect's charge goes from +2 to 0. (+2/0) lies 0.83 eV above the valence-band top and 0.59 eV below the conduction-band bottom. It takes more than one electron at once (negative U), and there the charge +1 lies 0.29 eV higher. No negative state was found to be stable in the gap.", "Counting from the valence-band top, the study from r²SCAN+rVV10's energies, in HSE06's gap of 1.3 eV, has (+2/0) at 0.81 eV. That puts (+2/0) 0.52 eV below HSE06's conduction-band bottom.", "At a charge of +2, it has 4 Al at 2.74 to 2.84 Å, where Sb had 4 Al at 2.62 Å. At a charge of 0, it has 2 Al at 2.45 Å, where Sb had 4 Al at 2.62 Å (of which 2 Al are now 3.15 to 3.19 Å away), and lies 1.0 Å off the site, and 2 Al atoms have moved 0.7 to 0.8 Å off their sites.", "The defect's own relaxation in DD-RSH-CAM gained 0.00 eV at +2, 0.01 eV at +1 and 0.01 eV at 0.", "The following capture's numbers are only for information, and aren't settled, since one of its two states isn't counted as stable. At a charge of +1 the defect can capture an electron from the conduction-band bottom, which frees 0.89 eV. The atoms then move, by 7.0 amu^½ Å in mass-weighted distance, and give 0.95 eV to phonons, which is more than that, so it gives off no light. Of that relaxation, 0.03 eV is the correction for the cell's size, mostly for the ions' polarisation beyond it. The motion and its forces are only those within the cell. By the forces that set off that motion, the phonons' mean energy is 14 meV, and so the Huang–Rhys factor is 66. The two states' parabolas cross 0.00 eV up, which is the classical barrier to capture without light. Any error in DD-RSH-CAM's gap passes into these energies. This capture is at the level (+1/0), 0.54 eV above the valence-band top and 0.89 eV below the conduction-band bottom. That isn't among the levels above, since the state at a charge of +1 misses being stable by 0.29 eV where it comes nearest. In that state, with one unpaired electron and 53% of the atoms' spin on two Al and one Br, it has 4 Al at 2.55 to 3.02 Å, where Sb had 4 Al at 2.62 Å, and lies 0.5 Å off the site."]}, "run_times": ["HSE06 single point, with a search for lower states, in our DFT code, 2 runs (48 atoms): 80 to 110 s each on 8 vCPUs (AMD EPYC, Intel Xeon).", "HSE06 relaxation, with a search for lower states, in our DFT code, 4 runs (48 atoms): 55 to 437 s each on 8 vCPUs (AMD EPYC, Intel Xeon).", "HSE06 band edges of the host in our DFT code (4 atoms): 5 s on 16 vCPUs (AMD EPYC).", "HSE06 relaxation of the host's own cell in our DFT code (4 atoms): 9 s on 8 vCPUs (AMD EPYC).", "HSE06 band edges of the host in our DFT code (4 atoms): 7 s on 8 vCPUs (AMD EPYC).", "DD-RSH-CAM single point, with a search for lower states, in our DFT code, 2 runs (48 atoms): 86 to 116 s each on 8 vCPUs (AMD EPYC).", "DD-RSH-CAM relaxation, with a search for lower states, in our DFT code, 4 runs (48 atoms): 111 to 338 s each on 8 vCPUs (AMD EPYC, Intel Xeon).", "DD-RSH-CAM band edges of the host in our DFT code (4 atoms): 6 s on 16 vCPUs (AMD EPYC).", "DD-RSH-CAM relaxation of the host's own cell in our DFT code (4 atoms): 16 s on 8 vCPUs (Intel Xeon).", "DD-RSH-CAM band edges of the host in our DFT code (4 atoms): 11 s on 8 vCPUs (AMD EPYC).", "HSE06 single point of a reference in our DFT code, 2 runs (2 to 4 atoms): 9 to 18 s each on 8 vCPUs (AMD EPYC).", "r²SCAN+rVV10 single point, with a search for lower states, in our DFT code, 3 runs (48 atoms): 30 to 83 s each on 8 vCPUs (AMD EPYC, Intel Xeon).", "r²SCAN+rVV10 single point of a reference in our DFT code, 2 runs (2 to 4 atoms): 3 to 18 s each on 8 vCPUs (AMD EPYC, Intel Xeon).", "G₀W₀ of the host in our DFT code (4 atoms): 9 s on 16 vCPUs (AMD EPYC).", "G₀W₀ of a doped supercell in our DFT code, 2 runs (48 atoms): 59 to 79 s each on 16 vCPUs (AMD EPYC, Intel Xeon)."]}